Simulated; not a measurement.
{"material": "amorphous Ga₀.₇Ta₀.₃O₁.₈ on InP", "family": "amorphous insulators on silicon, germanium and other cubic channels", "design": {"channel": "InP", "host": "Ga", "guest": "Ta", "share": 0.3, "nitrogen": 0}, "what": "one periodic stack of amorphous Ga₀.₇Ta₀.₃O₁.₈ and InP(001), with two interfaces", "formula": "Ga39In48Ta17O113P40", "method": "A stack is periodic, with two abrupt interfaces on InP(001), and has no native oxide, interlayer, hydrogen or fixed charge. Both of the channel's faces end in In. The insulator has just enough extra anions to take the electrons of the faces' cut bonds. The insulator was melted and quenched between the faces by the learned potential PET-MAD, with every mass set to 25 u, under restraints that keep the channel whole, its back bonds free of anions, the anions apart and the film unpolarised. Then r²SCAN relaxed it for up to about eight steps at one k-point, with the channel's inner planes held, and lined up the two sides by the potentials at their atoms. The insulator's edges are medians over 6 cells of the glass alone, which PET-MAD quenched and r²SCAN relaxed. They are from PBE0 with 1/ε∞ of exact exchange, in one snapshot of PET-MAD's zero-point and 300 K vibrations. The channel's edges are HSE06's at r²SCAN's lattice, with the valence edge raised as spin–orbit coupling raises r²SCAN's. The code is our DFT code, but for the channel's lattice and spin–orbit shift and the glass's ε∞, which are VASP's.", "check_against_measurements": {"summary": "This method failed its check, against internal photoemission from one group on 12 channels and photoemission from seven groups on silicon. Between channels, a change in the insulator's conduction edge over the channel's valence edge was 0.68 eV off (root mean square), where 0.5 was allowed and predicting no change gives 0.70. A change of insulator was 0.69 eV off for electrons, against 0.64, and 0.87 for holes, against 0.92. Without silica, both were about twice as far off as predicting no change. Against internal photoemission, the conduction edges of insulators other than silica lay 0.5 eV too low on silicon, on average, and 0.5 eV too high on germanium. Barriers for holes were 0.7 eV too high on average, and Al₂O₃'s and HfO₂'s on silicon 0.9 to 2.3 eV too high. Nine of the alloy channels weren't compared, SiGe among them. The channel's gap, which the barrier for electrons subtracts, is unchecked, as are the density, the permittivity and the bonds.", "properties": {}}, "caveats": ["The potential feels no long-range field, and it sets where the ions near the interface end up, and so the interface's dipole. Melting eight pairs again in r²SCAN moved their mean barriers by up to 0.7 eV, and the standard errors leave that out.", "A stack has a gap if r²SCAN gives it over 0.3 eV at its one k-point. The others are averaged in, and the mean is unsound if they are the majority.", "By our own rule, a cell is partly crystallised if its cations' strongest Bragg peak is over half a perfect crystal's. Glassy ones have 0.15 to 0.4 of it, and some lie between.", "The hybrid's gaps of these glasses can miss those of real films by about 2 eV either way. Silica's is 9.9 eV against a measured 8.9 (Afanas'ev and Stesmans, 2000)."], "this_stack": {"electron_barrier_ev": 1.312, "hole_barrier_ev": 3.012, "r2scan_gap_at_one_k_point_ev": 1.63}, "mean_of_all_stacks": {"electron_barrier_ev": 1.548, "hole_barrier_ev": 2.777, "percent_with_a_gap": 100.0}, "partly_crystallised": false, "strongest_bragg_peak_of_the_cations": 0.199, "mean_atom_of_the_channel_faces": {"bonds_to_insulator_anions": 2.5, "bonds_to_insulator_cations": 0.25, "bonds_along_the_face": 0.0, "share_with_under_four_bonds": 0.0}, "largest_force_left_ev_angstrom": 0.057, "quench_ps": 13.8, "structure_from_learned_potential": {"lattice_angstrom": [[11.81, 0.0, 0.0], [0.0, 11.81, 0.0], [0.0, 0.0, 34.48]], "sites_fractional": [["In", 0.0309, 0.0048, 0.441], ["In", 0.2544, 0.2643, 0.4261], ["In", 0.9651, 0.4833, 0.4401], ["In", 0.2616, 0.7553, 0.4297], ["In", 0.4819, 0.9985, 0.4345], ["In", 0.761, 0.2646, 0.4252], ["In", 0.5028, 0.4954, 0.4094], ["In", 0.7713, 0.7613, 0.4199], ["P", 0.1099, 0.3855, 0.3908], ["P", 0.3736, 0.1238, 0.3856], ["P", 0.1284, 0.8787, 0.3883], ["P", 0.3725, 0.6369, 0.381], ["P", 0.6351, 0.3655, 0.3764], ["P", 0.8882, 0.1209, 0.3927], ["P", 0.6211, 0.8832, 0.3851], ["P", 0.8836, 0.6195, 0.3828], ["In", 0.9996, 0.2502, 0.345], ["In", 0.2496, 0.9994, 0.3432], ["In", 0.0051, 0.7539, 0.3431], ["In", 0.2433, 0.5002, 0.344], ["In", 0.4957, 0.2428, 0.341], ["In", 0.7532, 0.0041, 0.3446], ["In", 0.5068, 0.7587, 0.3411], ["In", 0.7557, 0.5052, 0.3399], ["P", 0.125, 0.125, 0.2997], ["P", 0.375, 0.375, 0.2997], ["P", 0.125, 0.625, 0.2997], ["P", 0.375, 0.875, 0.2997], ["P", 0.625, 0.125, 0.2997], ["P", 0.875, 0.375, 0.2997], ["P", 0.625, 0.625, 0.2997], ["P", 0.875, 0.875, 0.2997], ["In", 0.0, 0.0, 0.2569], ["In", 0.25, 0.25, 0.2569], ["In", 0.0, 0.5, 0.2569], ["In", 0.25, 0.75, 0.2569], ["In", 0.5, 0.0, 0.2569], ["In", 0.75, 0.25, 0.2569], ["In", 0.5, 0.5, 0.2569], ["In", 0.75, 0.75, 0.2569], ["P", 0.125, 0.375, 0.2141], ["P", 0.375, 0.125, 0.2141], ["P", 0.125, 0.875, 0.2141], ["P", 0.375, 0.625, 0.2141], ["P", 0.625, 0.375, 0.2141], ["P", 0.875, 0.125, 0.2141], ["P", 0.625, 0.875, 0.2141], ["P", 0.875, 0.625, 0.2141], ["In", 0.0, 0.25, 0.1713], ["In", 0.25, 0.0, 0.1713], ["In", 0.0, 0.75, 0.1713], ["In", 0.25, 0.5, 0.1713], ["In", 0.5, 0.25, 0.1713], ["In", 0.75, 0.0, 0.1713], ["In", 0.5, 0.75, 0.1713], ["In", 0.75, 0.5, 0.1713], ["P", 0.125, 0.125, 0.1284], ["P", 0.375, 0.375, 0.1284], ["P", 0.125, 0.625, 0.1284], ["P", 0.375, 0.875, 0.1284], ["P", 0.625, 0.125, 0.1284], ["P", 0.875, 0.375, 0.1284], ["P", 0.625, 0.625, 0.1284], ["P", 0.875, 0.875, 0.1284], ["In", 0.0096, 0.9905, 0.087], ["In", 0.2504, 0.2488, 0.085], ["In", 0.0003, 0.5001, 0.0854], ["In", 0.2478, 0.7537, 0.0835], ["In", 0.5007, 0.9993, 0.0849], ["In", 0.7397, 0.2563, 0.0843], ["In", 0.5062, 0.4952, 0.0843], ["In", 0.757, 0.7422, 0.0864], ["P", 0.1228, 0.3752, 0.0416], ["P", 0.3756, 0.1233, 0.0418], ["P", 0.1271, 0.8789, 0.0402], ["P", 0.3814, 0.625, 0.0427], ["P", 0.615, 0.3701, 0.0368], ["P", 0.8728, 0.1163, 0.0517], ["P", 0.6356, 0.8709, 0.0434], ["P", 0.8714, 0.6158, 0.0402], ["In", 0.9864, 0.2402, 0.0081], ["In", 0.2418, 0.0327, 0.9916], ["In", 0.9954, 0.7459, 1.0], ["In", 0.2535, 0.5014, 0.0002], ["In", 0.4561, 0.254, 0.9885], ["In", 0.7787, 0.9838, 0.0047], ["In", 0.5305, 0.7315, 0.0031], ["In", 0.7675, 0.4708, 0.9937], ["O", 0.2176, 0.7832, 0.8863], ["Ta", 0.8281, 0.0314, 0.702], ["Ga", 0.5868, 0.668, 0.4923], ["O", 0.0298, 0.4429, 0.7876], ["Ga", 0.6059, 0.8468, 0.7181], ["Ga", 0.6718, 0.0493, 0.5782], ["O", 0.1441, 0.6773, 0.466], ["O", 0.8047, 0.4162, 0.4533], ["O", 0.4186, 0.3963, 0.8093], ["Ta", 0.7491, 0.9301, 0.4931], ["O", 0.2083, 0.4867, 0.5508], ["O", 0.9109, 0.9295, 0.8096], ["O", 0.4715, 0.7033, 0.6018], ["O", 0.2461, 0.4448, 0.7257], ["Ta", 0.2024, 0.7459, 0.9399], ["Ga", 0.6061, 0.0999, 0.8543], ["O", 0.486, 0.9539, 0.7206], ["O", 0.2835, 0.2692, 0.6771], ["O", 0.9132, 0.6291, 0.4691], ["O", 0.7143, 0.0648, 0.8146], ["Ta", 0.8659, 0.4822, 0.8984], ["O", 0.8884, 0.1428, 0.9284], ["Ta", 0.0326, 0.8471, 0.787], ["Ta", 0.255, 0.2901, 0.7293], ["O", 0.6888, 0.1002, 0.9726], ["O", 0.0309, 0.4081, 0.4994], ["O", 0.2666, 0.7696, 0.5324], ["O", 0.6214, 0.9459, 0.8675], ["O", 0.2142, 0.0527, 0.8466], ["Ga", 0.9501, 0.8859, 0.9239], ["O", 0.2399, 0.0266, 0.6987], ["Ga", 0.5363, 0.2142, 0.5014], ["O", 0.3908, 0.8566, 0.4579], ["Ga", 0.3314, 0.7554, 0.5844], ["O", 0.4261, 0.2176, 0.7369], ["Ga", 0.1193, 0.3312, 0.874], ["O", 0.4947, 0.4939, 0.8897], ["Ta", 0.2696, 0.9087, 0.8552], ["O", 0.7954, 0.5314, 0.7886], ["O", 0.8042, 0.1341, 0.5768], ["Ta", 0.7047, 0.3893, 0.8116], ["O", 0.613, 0.1584, 0.5441], ["O", 0.4496, 0.0977, 0.6601], ["O", 0.2584, 0.8711, 0.9632], ["O", 0.3853, 0.6279, 0.8081], ["Ta", 0.4081, 0.7607, 0.7808], ["O", 0.5192, 0.7126, 0.8754], ["Ga", 0.3401, 0.9052, 0.7036], ["O", 0.8552, 0.7826, 0.5267], ["Ga", 0.5882, 0.3669, 0.9011], ["O", 0.0144, 0.4426, 0.8844], ["O", 0.8285, 0.0677, 0.5012], ["O", 0.3879, 0.941, 0.8895], ["O", 0.6076, 0.3301, 0.85], ["O", 0.2831, 0.0722, 0.6115], ["O", 0.8327, 0.3793, 0.8458], ["O", 0.3372, 0.6399, 0.9357], ["Ga", 0.6808, 0.4332, 0.4932], ["O", 0.5813, 0.9612, 0.6093], ["O", 0.1563, 0.6359, 0.9798], ["Ga", 0.744, 0.7173, 0.6463], ["O", 0.1008, 0.021, 0.7731], ["O", 0.3801, 0.8562, 0.6541], ["O", 0.6322, 0.0004, 0.4671], ["O", 0.0109, 0.5636, 0.6387], ["Ga", 0.7653, 0.1964, 0.5258], ["O", 0.7992, 0.1021, 0.6545], ["O", 0.6836, 0.1642, 0.8924], ["O", 0.6146, 0.5345, 0.8193], ["O", 0.5512, 0.7615, 0.759], ["O", 0.866, 0.1045, 0.7477], ["Ga", 0.2708, 0.2758, 0.9293], ["Ga", 0.8901, 0.1799, 0.6202], ["O", 0.2701, 0.3158, 0.4912], ["O", 0.6782, 0.9218, 0.5439], ["O", 0.4047, 0.6074, 0.685], ["Ga", 0.7733, 0.6709, 0.5527], ["O", 0.3327, 0.3778, 0.9667], ["O", 0.5814, 0.5865, 0.9644], ["O", 0.1573, 0.6646, 0.6845], ["O", 0.0697, 0.8885, 0.4893], ["Ga", 0.7385, 0.6349, 0.8244], ["Ga", 0.1543, 0.1342, 0.8069], ["O", 0.2855, 0.9875, 0.5155], ["O", 0.3923, 0.3811, 0.4339], ["O", 0.4044, 0.8943, 0.5732], ["O", 0.228, 0.4695, 0.6391], ["Ga", 0.5171, 0.1084, 0.7085], ["O", 0.6763, 0.2452, 0.4774], ["Ta", 0.8818, 0.4825, 0.6208], ["Ga", 0.946, 0.562, 0.7748], ["Ga", 0.2125, 0.6205, 0.5123], ["Ta", 0.774, 0.9157, 0.839], ["O", 0.5107, 0.7674, 0.5254], ["O", 0.2108, 0.6756, 0.6013], ["O", 0.8592, 0.5487, 0.5691], ["O", 0.0415, 0.1702, 0.6187], ["O", 0.475, 0.1398, 0.8302], ["O", 0.7928, 0.353, 0.5304], ["O", 0.038, 0.7601, 0.9379], ["Ga", 0.2648, 0.1375, 0.4998], ["O", 0.0348, 0.8173, 0.7319], ["O", 0.1643, 0.8366, 0.8147], ["O", 0.6081, 0.2775, 0.7796], ["Ga", 0.5179, 0.8623, 0.8948], ["O", 0.9719, 0.7039, 0.796], ["Ga", 0.3894, 0.8643, 0.5123], ["O", 0.6642, 0.1172, 0.7223], ["O", 0.0586, 0.2407, 0.8316], ["O", 0.4201, 0.1344, 0.4801], ["Ga", 0.157, 0.3495, 0.5272], ["Ta", 0.0072, 0.7052, 0.693], ["O", 0.8691, 0.5382, 0.9485], ["O", 0.7232, 0.7841, 0.8169], ["O", 0.094, 0.9583, 0.573], ["O", 0.062, 0.9788, 0.9072], ["Ga", 0.4663, 0.523, 0.8359], ["O", 0.2713, 0.3412, 0.8806], ["Ta", 0.7501, 0.2088, 0.9403], ["Ta", 0.4892, 0.6331, 0.9228], ["O", 0.8544, 0.3329, 0.63], ["Ga", 0.2935, 0.1287, 0.6598], ["O", 0.6806, 0.579, 0.5235], ["Ga", 0.3899, 0.4256, 0.4859], ["Ta", 0.1426, 0.533, 0.6019], ["Ga", 0.4651, 0.7124, 0.6552], ["O", 0.1633, 0.1277, 0.4573], ["O", 0.9829, 0.0068, 0.6923], ["O", 0.1151, 0.219, 0.7287], ["O", 0.1761, 0.1969, 0.5435], ["O", 0.0197, 0.4211, 0.5818], ["O", 0.8748, 0.8768, 0.4552], ["Ga", 0.7334, 0.1601, 0.7695], ["O", 0.1116, 0.2484, 0.9204], ["O", 0.703, 0.7425, 0.5938], ["O", 0.888, 0.76, 0.6607], ["Ga", 0.9487, 0.3318, 0.8086], ["O", 0.523, 0.3713, 0.5084], ["O", 0.522, 0.7912, 0.9435], ["O", 0.8826, 0.8788, 0.9726], ["Ga", 0.2646, 0.5505, 0.6857], ["O", 0.6828, 0.7755, 0.4719], ["O", 0.3863, 0.8771, 0.8163], ["O", 0.2749, 0.224, 0.7855], ["O", 0.7657, 0.5616, 0.6438], ["O", 0.8062, 0.6039, 0.8708], ["Ga", 0.4245, 0.982, 0.6198], ["O", 0.3482, 0.5717, 0.4924], ["O", 0.8422, 0.8819, 0.885], ["O", 0.7494, 0.8964, 0.7142], ["Ga", 0.57, 0.8219, 0.5758], ["Ga", 0.1372, 0.0997, 0.5867], ["O", 0.0626, 0.6648, 0.5345], ["O", 0.5741, 0.2862, 0.9451], ["Ga", 0.0423, 0.1135, 0.9297], ["O", 0.8152, 0.2949, 0.7814], ["O", 0.3105, 0.7953, 0.7399], ["O", 0.3332, 0.1513, 0.9532], ["O", 0.5852, 0.5431, 0.4599], ["Ga", 0.1629, 0.9044, 0.5322], ["O", 0.0818, 0.1089, 0.9819], ["Ta", 0.9859, 0.7432, 0.4958], ["O", 0.61, 0.756, 0.6728], ["O", 0.7435, 0.3811, 0.9143], ["Ga", 0.9254, 0.4318, 0.5373], ["Ga", 0.095, 0.0633, 0.7219], ["O", 0.9456, 0.5935, 0.7222], ["Ta", 0.4455, 0.2516, 0.794], ["O", 0.8388, 0.3066, 0.9795]]}, "structure_after_r2scan": {"lattice_angstrom": [[11.81, 0.0, 0.0], [0.0, 11.81, 0.0], [0.0, 0.0, 34.48]], "sites_fractional": [["In", 0.0281, 0.9974, 0.4424], ["In", 0.2544, 0.2587, 0.4273], ["In", 0.9657, 0.4767, 0.4395], ["In", 0.2613, 0.7513, 0.4304], ["In", 0.4831, 0.9914, 0.4341], ["In", 0.7609, 0.2607, 0.4252], ["In", 0.5037, 0.491, 0.4104], ["In", 0.7724, 0.761, 0.4199], ["P", 0.1118, 0.3816, 0.3917], ["P", 0.3738, 0.1207, 0.3866], ["P", 0.1281, 0.8753, 0.3894], ["P", 0.3739, 0.6334, 0.3821], ["P", 0.6355, 0.3623, 0.3767], ["P", 0.8898, 0.1182, 0.393], ["P", 0.6214, 0.8808, 0.3853], ["P", 0.8837, 0.6163, 0.3839], ["In", 0.9991, 0.2489, 0.3451], ["In", 0.2486, 0.9978, 0.3435], ["In", 0.0037, 0.7518, 0.3434], ["In", 0.2432, 0.4988, 0.3442], ["In", 0.4939, 0.241, 0.3412], ["In", 0.7534, 0.0042, 0.3447], ["In", 0.5052, 0.7565, 0.3411], ["In", 0.7548, 0.5044, 0.3401], ["P", 0.125, 0.125, 0.2997], ["P", 0.375, 0.375, 0.2997], ["P", 0.125, 0.625, 0.2997], ["P", 0.375, 0.875, 0.2997], ["P", 0.625, 0.125, 0.2997], ["P", 0.875, 0.375, 0.2997], ["P", 0.625, 0.625, 0.2997], ["P", 0.875, 0.875, 0.2997], ["In", 0.0, 0.0, 0.2569], ["In", 0.25, 0.25, 0.2569], ["In", 0.0, 0.5, 0.2569], ["In", 0.25, 0.75, 0.2569], ["In", 0.5, 0.0, 0.2569], ["In", 0.75, 0.25, 0.2569], ["In", 0.5, 0.5, 0.2569], ["In", 0.75, 0.75, 0.2569], ["P", 0.125, 0.375, 0.2141], ["P", 0.375, 0.125, 0.2141], ["P", 0.125, 0.875, 0.2141], ["P", 0.375, 0.625, 0.2141], ["P", 0.625, 0.375, 0.2141], ["P", 0.875, 0.125, 0.2141], ["P", 0.625, 0.875, 0.2141], ["P", 0.875, 0.625, 0.2141], ["In", 0.0, 0.25, 0.1713], ["In", 0.25, 0.0, 0.1713], ["In", 0.0, 0.75, 0.1713], ["In", 0.25, 0.5, 0.1713], ["In", 0.5, 0.25, 0.1713], ["In", 0.75, 0.0, 0.1713], ["In", 0.5, 0.75, 0.1713], ["In", 0.75, 0.5, 0.1713], ["P", 0.125, 0.125, 0.1284], ["P", 0.375, 0.375, 0.1284], ["P", 0.125, 0.625, 0.1284], ["P", 0.375, 0.875, 0.1284], ["P", 0.625, 0.125, 0.1284], ["P", 0.875, 0.375, 0.1284], ["P", 0.625, 0.625, 0.1284], ["P", 0.875, 0.875, 0.1284], ["In", 0.0078, 0.9924, 0.087], ["In", 0.2497, 0.2496, 0.0852], ["In", 0.9961, 0.504, 0.0854], ["In", 0.2464, 0.7562, 0.0835], ["In", 0.499, 0.0013, 0.0853], ["In", 0.7363, 0.2596, 0.0847], ["In", 0.5047, 0.4971, 0.0848], ["In", 0.7566, 0.7428, 0.0861], ["P", 0.1223, 0.3797, 0.0425], ["P", 0.374, 0.1248, 0.0418], ["P", 0.1272, 0.8835, 0.0396], ["P", 0.3824, 0.629, 0.0427], ["P", 0.6122, 0.3728, 0.0372], ["P", 0.8698, 0.1192, 0.0523], ["P", 0.6341, 0.8734, 0.0438], ["P", 0.8699, 0.6185, 0.0385], ["In", 0.9831, 0.2469, 0.0103], ["In", 0.2371, 0.0381, 0.9914], ["In", 0.0001, 0.748, 0.9995], ["In", 0.2541, 0.5046, 0.0015], ["In", 0.4542, 0.2595, 0.9897], ["In", 0.7797, 0.9832, 0.0055], ["In", 0.5288, 0.7362, 0.0027], ["In", 0.7528, 0.4826, 0.9919], ["O", 0.2279, 0.7916, 0.8866], ["Ta", 0.838, 0.0217, 0.7031], ["Ga", 0.5923, 0.6609, 0.4929], ["O", 0.0356, 0.4436, 0.7896], ["Ga", 0.615, 0.8375, 0.7193], ["Ga", 0.6792, 0.0402, 0.5782], ["O", 0.1531, 0.6672, 0.469], ["O", 0.8068, 0.4103, 0.4547], ["O", 0.4189, 0.3937, 0.8063], ["Ta", 0.7512, 0.928, 0.4923], ["O", 0.2163, 0.4724, 0.5529], ["O", 0.9277, 0.9267, 0.8101], ["O", 0.479, 0.6967, 0.6025], ["O", 0.2554, 0.4394, 0.7264], ["Ta", 0.2138, 0.75, 0.9401], ["Ga", 0.6156, 0.0982, 0.8548], ["O", 0.4951, 0.9458, 0.7221], ["O", 0.2922, 0.2628, 0.6775], ["O", 0.9231, 0.619, 0.4715], ["O", 0.7309, 0.0705, 0.8166], ["Ta", 0.864, 0.4835, 0.897], ["O", 0.879, 0.1531, 0.9252], ["Ta", 0.049, 0.8441, 0.7869], ["Ta", 0.2641, 0.2849, 0.7296], ["O", 0.6896, 0.1019, 0.9736], ["O", 0.0356, 0.3953, 0.5015], ["O", 0.2732, 0.7606, 0.5335], ["O", 0.6403, 0.9484, 0.8697], ["O", 0.2265, 0.0498, 0.8467], ["Ga", 0.9559, 0.8891, 0.9247], ["O", 0.2499, 0.0223, 0.6998], ["Ga", 0.5414, 0.2042, 0.502], ["O", 0.3933, 0.8497, 0.4585], ["Ga", 0.3397, 0.7476, 0.5845], ["O", 0.436, 0.21, 0.7367], ["Ga", 0.1208, 0.3362, 0.8735], ["O", 0.5014, 0.4889, 0.8887], ["Ta", 0.288, 0.9079, 0.8539], ["O", 0.8002, 0.5357, 0.7881], ["O", 0.8099, 0.1272, 0.5782], ["Ta", 0.7114, 0.3927, 0.8082], ["O", 0.6184, 0.1488, 0.5448], ["O", 0.4596, 0.0888, 0.6608], ["O", 0.2678, 0.8738, 0.9644], ["O", 0.3877, 0.6267, 0.8105], ["Ta", 0.4148, 0.7536, 0.7804], ["O", 0.5402, 0.7106, 0.8763], ["Ga", 0.3486, 0.8993, 0.7043], ["O", 0.8699, 0.7664, 0.5305], ["Ga", 0.592, 0.3478, 0.898], ["O", 0.0132, 0.4455, 0.8828], ["O", 0.8343, 0.0628, 0.5022], ["O", 0.4071, 0.9398, 0.8878], ["O", 0.6061, 0.3344, 0.8447], ["O", 0.2919, 0.0647, 0.6125], ["O", 0.834, 0.3776, 0.8438], ["O", 0.3506, 0.6448, 0.935], ["Ga", 0.684, 0.4256, 0.494], ["O", 0.5893, 0.9525, 0.6097], ["O", 0.1633, 0.6406, 0.9795], ["Ga", 0.7513, 0.7094, 0.6466], ["O", 0.1122, 0.0188, 0.7738], ["O", 0.3896, 0.8501, 0.6551], ["O", 0.6326, 0.9981, 0.4683], ["O", 0.0171, 0.5605, 0.6395], ["Ga", 0.7697, 0.1901, 0.5265], ["O", 0.8076, 0.0939, 0.6564], ["O", 0.6524, 0.1837, 0.8956], ["O", 0.615, 0.5353, 0.8163], ["O", 0.5585, 0.7495, 0.7592], ["O", 0.877, 0.1, 0.7478], ["Ga", 0.2683, 0.2805, 0.93], ["Ga", 0.8964, 0.1719, 0.6211], ["O", 0.2748, 0.3061, 0.4925], ["O", 0.6869, 0.9128, 0.5443], ["O", 0.4124, 0.6015, 0.6857], ["Ga", 0.7783, 0.6596, 0.5538], ["O", 0.3297, 0.3806, 0.9677], ["O", 0.5922, 0.5861, 0.9653], ["O", 0.1652, 0.6569, 0.6861], ["O", 0.071, 0.875, 0.4915], ["Ga", 0.7334, 0.6382, 0.8233], ["Ga", 0.1651, 0.1331, 0.8075], ["O", 0.2891, 0.9785, 0.5164], ["O", 0.3942, 0.3754, 0.4351], ["O", 0.4113, 0.8872, 0.5739], ["O", 0.2331, 0.462, 0.6401], ["Ga", 0.5271, 0.0997, 0.709], ["O", 0.6805, 0.2377, 0.4782], ["Ta", 0.889, 0.4737, 0.6223], ["Ga", 0.9533, 0.5635, 0.7765], ["Ga", 0.2233, 0.6087, 0.514], ["Ta", 0.7895, 0.9165, 0.8387], ["O", 0.5157, 0.76, 0.526], ["O", 0.2216, 0.6675, 0.6031], ["O", 0.8615, 0.5369, 0.5708], ["O", 0.048, 0.1589, 0.6201], ["O", 0.4884, 0.1338, 0.8273], ["O", 0.7967, 0.3451, 0.532], ["O", 0.0488, 0.7677, 0.9383], ["Ga", 0.2686, 0.128, 0.5002], ["O", 0.045, 0.8109, 0.7323], ["O", 0.1842, 0.8326, 0.8132], ["O", 0.6189, 0.2803, 0.7758], ["Ga", 0.5361, 0.8601, 0.8955], ["O", 0.9872, 0.7026, 0.7977], ["Ga", 0.3943, 0.8569, 0.5125], ["O", 0.6736, 0.1075, 0.7237], ["O", 0.0661, 0.2394, 0.8314], ["O", 0.424, 0.1248, 0.4815], ["Ga", 0.1619, 0.338, 0.5285], ["Ta", 0.0148, 0.6991, 0.6929], ["O", 0.8656, 0.5384, 0.9471], ["O", 0.7327, 0.7886, 0.8156], ["O", 0.105, 0.9458, 0.5758], ["O", 0.0593, 0.9905, 0.9085], ["Ga", 0.4689, 0.5147, 0.8351], ["O", 0.2724, 0.3456, 0.8812], ["Ta", 0.7461, 0.2168, 0.9436], ["Ta", 0.5023, 0.627, 0.922], ["O", 0.8631, 0.3241, 0.6327], ["Ga", 0.3047, 0.1228, 0.6604], ["O", 0.6845, 0.5706, 0.5244], ["Ga", 0.396, 0.415, 0.4871], ["Ta", 0.1492, 0.5268, 0.6024], ["Ga", 0.4733, 0.7062, 0.6557], ["O", 0.164, 0.119, 0.4589], ["O", 0.9933, 0.9986, 0.6934], ["O", 0.123, 0.2156, 0.7292], ["O", 0.1812, 0.1859, 0.5449], ["O", 0.0244, 0.414, 0.5841], ["O", 0.8741, 0.8794, 0.4547], ["Ga", 0.7456, 0.1596, 0.769], ["O", 0.1088, 0.2569, 0.9206], ["O", 0.7085, 0.7332, 0.5946], ["O", 0.8931, 0.7563, 0.6619], ["Ga", 0.9549, 0.329, 0.8082], ["O", 0.5284, 0.3611, 0.5098], ["O", 0.534, 0.789, 0.9439], ["O", 0.8852, 0.8811, 0.9728], ["Ga", 0.2725, 0.5436, 0.6858], ["O", 0.6905, 0.7697, 0.4739], ["O", 0.4047, 0.8742, 0.8149], ["O", 0.2857, 0.2182, 0.7852], ["O", 0.7745, 0.5543, 0.6461], ["O", 0.7998, 0.6029, 0.8697], ["Ga", 0.4325, 0.9744, 0.62], ["O", 0.3597, 0.5611, 0.496], ["O", 0.8535, 0.875, 0.8843], ["O", 0.7585, 0.8881, 0.717], ["Ga", 0.5774, 0.8144, 0.5757], ["Ga", 0.1449, 0.0893, 0.5879], ["O", 0.0739, 0.6451, 0.5387], ["O", 0.578, 0.3063, 0.9494], ["Ga", 0.0341, 0.1247, 0.9301], ["O", 0.8252, 0.2952, 0.7793], ["O", 0.3159, 0.7899, 0.74], ["O", 0.3303, 0.1562, 0.9535], ["O", 0.5882, 0.536, 0.4609], ["Ga", 0.1678, 0.8954, 0.5332], ["O", 0.0757, 0.1177, 0.9822], ["Ta", 0.9981, 0.726, 0.5001], ["O", 0.6181, 0.7486, 0.6737], ["O", 0.7451, 0.3807, 0.9119], ["Ga", 0.9305, 0.4213, 0.539], ["Ga", 0.1044, 0.0598, 0.7224], ["O", 0.9524, 0.5924, 0.7236], ["Ta", 0.4596, 0.2497, 0.7929], ["O", 0.8296, 0.3114, 0.9811]]}, "definitions": "The barrier for holes is the channel's valence edge less the insulator's, and that for electrons is the insulator's conduction edge less the channel's. By our own rule, the glass's valence edge passes over one filled level for every 20 anions, which in oxides usually puts it 0.2 to 0.7 eV under the highest, and with nitrogen can put it further. Its conduction edge passes over up to as many empty levels that are spread over fewer than ten atoms.", "run_times": ["r²SCAN and HSE06 on the channel's crystal in our DFT code (8 atoms): 28 s on 16 vCPUs (AMD EPYC).", "melt, quench and vibrations of the glass with PET-MAD, 6 runs (112 atoms): 1,640 to 2,777 s each on 4 vCPUs (AMD EPYC).", "r²SCAN relaxation of the glass in our DFT code, 6 runs (112 atoms): 153 to 510 s each on 16 vCPUs (AMD EPYC, Intel Xeon).", "levels of the glass in our DFT code, once with HSE06 and twice with dielectric-dependent PBE0, 6 runs (112 atoms): 334 to 880 s each on 16 vCPUs (AMD EPYC, Intel Xeon).", "melt and quench of the insulator on the channel with PET-MAD, 10 runs (257 atoms): 969 to 1,777 s each on 16 vCPUs (AMD EPYC, Intel Xeon).", "r²SCAN relaxation of the stack in our DFT code, 10 runs (257 atoms): 211 to 493 s each on 16 vCPUs (AMD EPYC, Intel Xeon)."]}